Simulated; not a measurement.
{"material": "amorphous Ge₁₅Se₈₅", "family": "selector and phase-change alloys", "design": {"base": "Se", "second": "Ge", "second_percent": 15, "third": null, "third_percent": 0, "fourth": null, "fourth_percent": 0}, "nominal_atomic_percent": {"Ge": 15.0, "Se": 85.0}, "method": "One cell of this glass, which learned potentials quenched from the melt and DFT then relaxed. One cell's values scatter about the glass's. The melts were cooled under a load, which was chosen to bring six trial glasses near their measured densities. So fast a quench leaves more disorder than a real glass has, and the composition may really crystallise or unmix. VASP then calculated the cells in r²SCAN+rVV10 at one k-point, without spin. A cell counts as relaxed if no force is over 0.15 eV/Å. A learned potential proposes how the ions follow a strain or a field, and directions in which it slides are pinned. That can leave one cell's modulus a fifth too high. The moduli are Voigt's averages, an upper bound. Neighbours are counted within 0.4 Å of the sum of their covalent radii but not across four-membered rings, and their means are over the atoms. The mean bond length averages each kind of bond's median. The formation energy is from the elements' crystals and molecules, whose runs had their own cutoff and k-meshes, with no correction. The electrons' responses are plain r²SCAN's. The spectrum is of independent electrons on a finer mesh, with the empty bands raised by HSE06's shift. Tauc's line is fitted where α is 100,000 to 400,000 per cm. The index is at 1550 nm, from that spectrum alone. The index leaves out the defects' absorption, below the Tauc gap or under 0.25 eV in r²SCAN. A nearly gapless cell's index can be a fifth from the others'.", "check_against_measurements": {"summary": "Against measurements on chalcogenide films and glasses, this method's mean error, and its root-mean-square error in a change, were: density 3% low and 4% (32 cases, and 1 with no value); Young's modulus 14% low and 20% (32 cases); index 7% high and 11% (18 cases); dielectric constant κ 4% high and 24% (8 cases, and 2 with no value); Tauc gap 22% low and 29% (27 cases). Over amorphous materials of all sorts, they were 1% high and 2% for 50 bond lengths, and 1% high and 13% for 53 coordination numbers. Between like materials the Tauc gap did no better than predicting no change. There were too few cases to judge dielectric constant κ. No formation energy or thermal conductivity was compared.", "properties": {"density": {"bar": "met", "least_change_taken_as_resolved": "10%"}, "Young's modulus": {"bar": "missed, with an error in a change of 20%, against a bar of 13% and 44% for predicting no change", "least_change_taken_as_resolved": "22%"}, "refractive index": {"bar": "missed, with an error in a change of 11%, against a bar of 3.5% and 22% for predicting no change", "least_change_taken_as_resolved": "13%"}, "mean bond length": {"bar": "missed, with an error in a change of 2.7% among films, against a bar of 2% and 22% for predicting no change", "least_change_taken_as_resolved": "4%"}, "mean coordination number": {"bar": "missed, with an error in a change of 13% (15% among films), against a bar of 10% and 69% for predicting no change", "least_change_taken_as_resolved": "17%"}}, "failed": {"Tauc gap, between like materials": "an error in a change of 29%, against a bar of 9% and 24% for predicting no change"}}, "atoms_in_the_cell": {"Ge": 15, "Se": 85}, "density_g_per_cm3": 4.265, "youngs_modulus_gpa": 14.148, "mean_coordination": 2.32, "mean_bond_length_angstrom": 2.374, "formation_energy_ev_per_atom": -0.04, "static_dielectric_constant": 9.394, "refractive_index": 2.638, "tauc_gap_ev": 1.438, "bulk_modulus_gpa": 11.404, "shear_modulus_gpa": 5.47, "electronic_dielectric_constant": 6.92, "hse06_gap_between_levels_at_gamma_ev": 1.359, "failures": [], "structure_from_the_learned_potential": {"cubic_cell_side_angstrom": 14.461, "positions_angstrom": {"Ge": [[9.762, 13.177, 7.088], [5.014, 8.293, 10.849], [2.781, 6.79, 13.231], [11.669, 9.449, 11.868], [6.086, 4.895, 7.616], [4.79, 1.427, 12.085], [4.981, 1.652, 6.372], [2.71, 13.882, 7.978], [11.75, 12.405, 14.374], [11.494, 8.983, 0.753], [8.033, 5.927, 5.047], [0.804, 11.161, 8.684], [12.675, 3.375, 7.792], [3.394, 14.407, 4.53], [8.83, 12.807, 10.042]], "Se": [[11.741, 6.017, 10.127], [9.399, 5.944, 7.014], [0.961, 4.581, 3.909], [6.258, 4.048, 1.173], [13.78, 5.855, 14.151], [6.947, 2.724, 7.133], [11.553, 11.07, 1.862], [10.635, 0.008, 0.308], [9.396, 5.286, 14.127], [3.65, 1.56, 8.355], [8.437, 13.936, 0.846], [13.846, 3.628, 0.726], [5.921, 12.598, 2.445], [1.494, 1.611, 13.334], [4.122, 5.074, 8.934], [12.651, 2.747, 12.013], [5.708, 5.815, 5.488], [7.659, 1.549, 10.076], [3.908, 7.422, 8.88], [13.299, 1.161, 10.518], [14.368, 10.467, 5.232], [0.624, 13.013, 2.823], [2.238, 5.011, 5.84], [11.757, 7.212, 2.284], [2.916, 2.513, 0.499], [4.7, 1.059, 0.018], [13.513, 8.292, 5.343], [12.872, 5.738, 8.006], [2.824, 10.434, 7.604], [1.066, 7.86, 1.844], [8.118, 8.033, 3.933], [5.35, 9.202, 1.051], [9.887, 7.893, 12.106], [6.518, 2.967, 11.51], [4.919, 12.349, 14.05], [4.568, 5.318, 12.616], [8.661, 13.238, 3.146], [7.584, 13.149, 8.048], [14.189, 0.025, 1.277], [3.662, 2.34, 4.495], [7.534, 5.912, 1.117], [7.814, 6.038, 8.762], [5.236, 13.881, 10.881], [6.11, 10.378, 2.975], [7.593, 9.172, 5.932], [13.234, 8.963, 13.564], [2.691, 2.423, 11.49], [11.016, 12.762, 9.034], [10.655, 14.388, 3.861], [11.817, 3.612, 1.837], [3.241, 8.971, 12.357], [10.982, 11.707, 12.203], [0.768, 5.762, 12.342], [3.025, 13.126, 2.569], [5.571, 14.034, 5.434], [1.541, 13.847, 5.936], [2.215, 9.527, 3.053], [10.055, 3.173, 0.276], [9.914, 0.804, 5.927], [8.155, 10.765, 11.105], [2.843, 6.523, 1.118], [12.43, 2.922, 5.481], [4.311, 12.126, 8.202], [10.284, 11.544, 5.456], [9.306, 8.845, 14.175], [6.449, 9.834, 9.694], [10.779, 3.87, 10.742], [13.922, 13.171, 13.806], [13.466, 11.501, 7.148], [8.913, 0.179, 11.582], [6.337, 6.791, 12.115], [3.591, 8.309, 4.508], [3.727, 12.489, 12.024], [0.345, 9.363, 10.209], [12.538, 9.042, 9.699], [6.397, 10.506, 13.896], [10.602, 2.642, 8.725], [1.197, 13.269, 9.721], [13.27, 4.974, 4.677], [8.931, 4.062, 3.788], [9.675, 9.714, 6.828], [7.058, 2.893, 3.234], [11.371, 8.29, 4.367], [2.118, 7.333, 6.101], [0.059, 2.299, 8.856]]}}, "structure_relaxed_by_dft": {"cubic_cell_side_angstrom": 14.482, "positions_angstrom": {"Ge": [[9.66, 13.251, 7.084], [5.038, 8.283, 10.92], [2.897, 6.73, 13.328], [11.837, 9.324, 12.0], [6.107, 4.928, 7.781], [4.764, 1.212, 11.928], [5.085, 1.708, 6.427], [2.722, 13.999, 7.971], [11.816, 12.318, 14.466], [11.554, 8.894, 0.871], [8.083, 6.03, 5.196], [0.609, 11.379, 8.553], [12.962, 3.294, 7.768], [3.431, 0.054, 4.546], [8.764, 12.712, 10.098]], "Se": [[12.155, 5.731, 10.023], [9.398, 6.035, 7.199], [0.767, 4.816, 3.603], [6.011, 4.395, 1.882], [13.833, 5.705, 14.073], [7.027, 2.784, 7.251], [11.481, 10.99, 1.949], [10.725, 14.359, 0.544], [8.687, 4.864, 13.76], [3.756, 1.614, 8.406], [8.484, 13.662, 0.851], [13.634, 3.386, 0.386], [5.935, 12.774, 2.357], [1.548, 1.842, 13.39], [4.104, 5.128, 9.066], [12.16, 2.764, 12.091], [5.77, 5.868, 5.634], [7.869, 1.516, 10.142], [3.87, 7.454, 8.955], [13.247, 1.321, 10.712], [14.136, 10.532, 5.25], [0.638, 13.09, 2.884], [2.233, 5.243, 5.371], [11.723, 7.092, 2.41], [3.241, 2.692, 0.277], [4.757, 0.913, 14.318], [13.521, 8.287, 5.35], [12.748, 5.669, 7.744], [2.406, 10.748, 7.094], [1.17, 7.967, 1.969], [8.124, 8.122, 4.022], [5.558, 9.293, 1.14], [10.175, 7.63, 12.232], [6.395, 2.87, 11.331], [4.943, 12.299, 13.979], [4.718, 5.243, 12.837], [8.261, 13.762, 3.223], [7.496, 13.021, 8.106], [14.144, 14.476, 1.319], [3.823, 2.444, 4.52], [7.54, 5.895, 1.098], [7.799, 6.118, 8.941], [5.257, 13.685, 10.73], [6.337, 10.555, 3.005], [7.661, 9.271, 6.039], [13.357, 8.936, 13.78], [2.644, 2.21, 11.345], [10.93, 12.919, 9.076], [10.604, 0.155, 3.843], [11.589, 3.698, 1.492], [3.373, 8.924, 12.546], [11.074, 11.586, 12.268], [0.878, 5.788, 12.335], [3.048, 13.254, 2.588], [5.542, 14.041, 5.556], [1.533, 14.124, 5.932], [2.318, 9.744, 2.974], [9.758, 3.002, 0.146], [9.746, 0.862, 5.915], [8.306, 10.546, 11.036], [2.893, 6.549, 1.208], [13.169, 2.494, 5.551], [4.047, 11.997, 8.207], [10.26, 11.663, 5.427], [9.436, 8.639, 14.218], [6.432, 9.831, 9.716], [10.555, 3.824, 10.382], [14.0, 13.091, 13.897], [13.137, 11.462, 7.181], [8.816, 14.474, 11.738], [6.406, 6.689, 12.006], [3.716, 8.609, 4.497], [3.768, 12.336, 11.936], [0.476, 9.816, 10.39], [12.875, 8.853, 9.915], [6.536, 10.518, 13.912], [10.769, 2.493, 8.473], [1.04, 13.488, 9.589], [13.118, 4.628, 4.549], [9.117, 4.271, 3.884], [9.772, 9.827, 6.846], [7.321, 2.946, 3.383], [11.325, 8.207, 4.457], [2.217, 7.521, 5.965], [0.151, 2.65, 9.32]]}}, "run_times": ["melt and quench on a learned NEP in LAMMPS, and an anneal on PET-MAD-S 1.6, 6 runs (100 atoms): 834 to 2,710 s each on 4 vCPUs (AMD EPYC, Intel Xeon).", "r²SCAN+rVV10 relaxation in VASP, 6 runs (100 atoms): 252 to 1,054 s each on 16 vCPUs (AMD EPYC, Intel Xeon).", "r²SCAN response to a field in VASP, 4 runs (100 atoms): 1,170 to 2,705 s each on 16 vCPUs (AMD EPYC, Intel Xeon).", "r²SCAN+rVV10 force constants in VASP, 4 runs (100 atoms): 428 to 719 s each on 16 vCPUs (AMD EPYC, Intel Xeon).", "r²SCAN+rVV10 elastic constants in VASP, 6 runs (100 atoms): 674 to 1,394 s each on 16 vCPUs (AMD EPYC, Intel Xeon).", "HSE06 levels in VASP, 4 runs (100 atoms): 200 to 323 s each on 16 vCPUs (AMD EPYC).", "r²SCAN optical spectrum in VASP, 4 runs (100 atoms): 406 to 716 s each on 16 vCPUs (AMD EPYC, Intel Xeon)."]}